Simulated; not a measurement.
{"formula": "Cs4SnGeS6", "space_group": "Cm", "property": "Bader charges", "method": {"name": "r²SCAN+rVV10, with Bader's analysis of the density", "program": "our DFT code", "known_error": "In our tests on over 100 crystals, our DFT code's and VASP's mean charges of an element differed by 0.01 e in the median, and by about 0.3 e at most, in perchlorates, where our DFT code's match a calculation with all the electrons."}, "notes": ["Sites are numbered by element in the order of the structure's list, and are given only where an element's atoms differ by 0.05 e or more.", "A Bader charge is not an oxidation state: in a salt it's usually smaller, and in an alloy it also counts how the atoms share the space.", "Our own script averages the atoms' charges, and gives any maximum of the density on a bond between two like atoms of a non-metal or metalloid to those atoms.", "The values leave out spin–orbit coupling.", "The remaining notes are on the crystal's structure and ground state.", "The gap in r²SCAN+rVV10 is typically 20 to 30% too narrow, by our tests."], "structure": {"cell": {"a": 13.92, "b": 7.198, "c": 10.044, "beta": 124.5}, "sites": [["Cs", "2a", 0, 0, 0], ["Cs", "2a", 0.1619, 0, 0.7199], ["Cs", "2a", 0.3823, 0, 0.5411], ["Cs", "2a", 0.7753, 0, 0.1745], ["Sn", "2a", 0.6943, 0, 0.5431], ["Ge", "2a", 0.4576, 0, 0.1736], ["S", "2a", 0.2872, 0, 0.1318], ["S", "2a", 0.4668, 0, 0.9661], ["S", "2a", 0.6886, 0, 0.7711], ["S", "2a", 0.8775, 0, 0.5848], ["S", "4b", 0.0667, 0.2583, 0.3471]], "relaxed_in": "r²SCAN+rVV10", "starting_structure": "a calculated one from the Open Quantum Materials Database"}, "values": {"mean_charges_e": {"Cs": 0.82, "Sn": 1.55, "Ge": 1.4, "S": -1.04}, "charges_of_unlike_sites_e": {"S1": -1.06, "S2": -1.04, "S3": -1.08, "S4": -1.1, "S5": -0.98}, "mean_basin_volumes_Å3": {"Cs": 39.4, "Sn": 18.9, "Ge": 13.4, "S": 37.1}}, "ground_state": {"method": "r²SCAN+rVV10", "program": "our DFT code", "energy_above_hull_meV_per_atom": 2, "magnetic_order": "none"}, "notes_on_the_results": {"notes": ["The remaining notes are on the crystal's structure and ground state.", "The crystal's relaxation began in space group P1 with 12 atoms in the primitive cell, and ended within 0.03 Å of the higher symmetry of space group Cm."]}, "run_times": {"this_property": ["Our DFT code, r²SCAN+rVV10 single point with Bader charges (12 atoms, 120 k-points): 55 s on 16 vCPUs (Intel Xeon)."]}}